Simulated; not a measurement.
{"formula": "La6Ir2SeS3", "space_group": "C2/m", "property": "relaxed structure and formation energy", "method": {"name": "r²SCAN+rVV10", "program": "our DFT code"}, "notes": ["A learned potential took the relaxation's first steps, and DFT finished it. No distortion of lower symmetry was looked for, except any that an order of spins or orbitals brings, so the crystal may be unstable against one.", "The values with spin–orbit coupling rest on a further run, with no atom moved. All the others leave it out. In our tests on six compounds, our DFT code and VASP differed by 0.01 eV per atom on average in the coupling's effect on the formation energy.", "The hull is built from a list of measured and predicted phases of these elements, in the same method. Most of those were relaxed by a learned potential and then loosely by DFT, which in a few left the potential's cell as it was.", "In our tests the cohesive energies of 22 transition metals missed by 0.4 eV per atom on average, and a compound carries its elements' errors in proportion.", "The states at the Fermi level are averaged over about 0.1 eV.", "A label such as La1 counts that element's sites, in the structure's order.", "The formation energy is relative to double hcp La, fcc Ir, trigonal Se and orthorhombic S₈.", "Our list of phases has no other structure of this formula, so none was compared."], "values": {"formation_energy_eV_per_atom": -1.836, "energy_above_hull_meV_per_atom": 29, "cohesive_energy_eV_per_atom": 6.21, "band_gap_eV": 0.0, "states_at_fermi_level_per_eV_per_atom": 0.57, "unenhanced_sommerfeld_coefficient_mJ_per_K2_per_mol_of_atoms": 1.35, "density_g_per_cm3": 7.25, "volume_Å3_per_atom": 26.59, "magnetic_order": "none", "formation_energy_with_spin_orbit_eV_per_atom": -1.822, "band_gap_with_spin_orbit_eV": 0.0, "states_at_fermi_level_with_spin_orbit_per_eV_per_atom": 0.54, "dimensions_of_bonding": 3, "is_polar": false, "nearest_neighbours_Å": {"La–Ir": 2.84, "La–S": 2.94, "La–Se": 3.05}, "neighbours": {"La1": "3 Ir (1 at 2.89 and 2 at 2.94 Å), 3 S (1 at 3.06 and 2 at 3.11 Å) and 9 La at 4.02 to 4.15 Å", "La2": "2 Ir at 2.89 Å, 3 S (1 at 3.02 and 2 at 3.05 Å), 1 Se at 3.07 Å and 9 La at 4.02 to 4.29 Å", "La3": "1 Ir at 2.84 Å, 3 S (2 at 2.94 and 1 at 2.99 Å) and 2 Se at 3.05 Å", "Ir": "6 La (1 at 2.84, 3 at 2.89 and 2 at 2.94 Å) [octahedron]", "Se": "6 La (4 at 3.05 and 2 at 3.07 Å) [SeLa₆ octahedron, angles 86 to 94°]", "S1": "6 La (4 at 2.94 and 2 at 3.06 Å) [SLa₆ octahedron, angles 85 to 95°]", "S2": "6 La at 2.99 to 3.11 Å [SLa₆ octahedron, angles 82 to 95°]"}, "lowest_mixture_of_other_formulas": [{"formula": "LaS", "space_group": "Fm-3m", "share_of_atoms": 0.375, "formation_energy_eV_per_atom": -2.466, "structure_is_from": "the Materials Project"}, {"formula": "La8IrSe4S3", "space_group": "R-3m", "share_of_atoms": 0.333, "formation_energy_eV_per_atom": -2.165, "structure_is_from": "Alexandria"}, {"formula": "LaIr", "space_group": "P6_3/mmc", "share_of_atoms": 0.292, "formation_energy_eV_per_atom": -0.748, "structure_is_from": "Alexandria"}], "energy_above_that_mixture_meV_per_atom": 29}, "structure": {"cell": {"a": 18.453, "b": 4.15, "c": 8.62, "beta": 104.81}, "sites": [["La", "4i", 0.1712, 0, 0.5775], ["La", "4i", 0.172, 0, 0.1032], ["La", "4i", 0.492, 0, 0.737], ["Ir", "4i", 0.333, 0, 0.667], ["Se", "2a", 0, 0, 0], ["S", "2c", 0, 0, 0.5], ["S", "4i", 0.3405, 0, 0.1615]], "relaxed_in": "r²SCAN+rVV10", "before_relaxation": {"source": "a calculated one from the Alexandria database", "space_group": "C2/m", "cell": {"a": 18.552, "b": 4.169, "c": 8.637, "beta": 104.76}, "sites": [["La", "4i", 0.1705, 0, 0.5775], ["La", "4i", 0.1717, 0, 0.1022], ["La", "4i", 0.4934, 0, 0.7375], ["Ir", "4i", 0.3328, 0, 0.667], ["Se", "2a", 0, 0, 0], ["S", "2c", 0, 0, 0.5], ["S", "4i", 0.34, 0, 0.1614]]}}, "notes_on_the_results": {"notes": ["Through its 3 S, La1 shares edges with 3 La, and corners with 9 La (La–S–La 82 to 180°). Through its 1 Se and 3 S, La2 shares edges with 5 La, and corners with 10 La (La–S/Se–La 82 to 180°). Through its 2 Se and 3 S, La3 shares edges with 8 La, and corners with 9 La (La–S/Se–La 85 to 180°). That count leaves out Ir.", "No lower state came from starting with parallel or opposed spins."], "on_the_method": {"known_error": "On compounds with a large volume per atom in our tests, it missed measured formation enthalpies by 0.06 eV per atom and volumes by 1.7% on average. Its competing phases and elements may have used any of our builds. Put on one zero, their energies agreed within 0.13 meV per atom in nine of ten, but about one magnetic run in fifty ended in another state."}}, "run_times": {"relaxation_and_ground_state": ["The learned potential PET-MAD, first guess at the structure, which DFT may not use (12 atoms): 17 s on 4 vCPUs (AMD EPYC).", "Our DFT code, r²SCAN+rVV10 single point (12 atoms, 36 k-points, spin-polarised): 30 s on 4 vCPUs (AMD EPYC).", "Our DFT code, r²SCAN+rVV10 single point, 11 runs (12 atoms): from 10 s (108 k-points, light settings) to 25 s (288 k-points) on 16 vCPUs, summing to 3.3 min.", "Our DFT code, r²SCAN+rVV10 relaxation (12 atoms, 135 k-points, 6 steps): 19 s on 16 vCPUs (AMD EPYC).", "Our DFT code, r²SCAN+rVV10 single point with band energies (12 atoms, 160 k-points, bands at 225 k-points): 23 s on 16 vCPUs (AMD EPYC).", "Our DFT code, r²SCAN+rVV10 single point with density of states (12 atoms, 80 k-points, 640-point k-mesh for the density of states): 21 s on 16 vCPUs (AMD EPYC).", "Our DFT code, r²SCAN+rVV10+SOC single point with density of states (12 atoms, 80 k-points, 640-point k-mesh for the density of states): 83 s on 16 vCPUs (AMD EPYC).", "Together these used 95 vCPU-minutes."]}}